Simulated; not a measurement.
{"material": "amorphous Zr₀.₉La₀.₁O₁.₄₂N₀.₃₅ on monolayer WS₂", "family": "amorphous insulators on monolayer channels", "design": {"channel": "WS2", "host": "Zr", "guest": "La", "share": 0.1, "nitrogen": 0.2}, "what": "one periodic stack of amorphous Zr₀.₉La₀.₁O₁.₄₂N₀.₃₅ and monolayer WS₂, with two interfaces", "formula": "La4W12Zr36H8N14O61S24", "method": "A stack is periodic, with one perfect trigonal prismatic sheet of 12 formula units between the two faces of a film of the insulator. The film was melted and quenched alone by the learned potential PET-MAD, with every mass set to 25 u, and four hydrogens on each face, which extra anions balance (two H₂O in an oxide). Restraints kept it within 21 Å, the anions apart, and each hydrogen on an anion near its face. That potential, with D3's dispersion, laid the sheet on the film and set the stack's height. Then r²SCAN+rVV10 relaxed its atoms for up to about eight steps at Γ, and r²SCAN at one other k-point lined up the sheet and the film's middle by the potentials at their atoms. The insulator's edges are medians over 6 cells of the glass alone, which PET-MAD quenched and r²SCAN relaxed. They are from PBE0 with 1/ε∞ of exact exchange, in one snapshot of PET-MAD's zero-point and 300 K vibrations. The sheet is cut from the 2H crystal, as r²SCAN+rVV10 relaxes that. Its edges are the free sheet's in HSE06, each moved as spin–orbit coupling moves r²SCAN's. The code is our DFT code, but for the crystal, the spin–orbit shifts and the glass's ε∞, which are VASP's.", "check_against_measurements": {"summary": "This method failed its check, against 20 barriers for holes by photoemission on MoS₂ and WS₂ of one or more layers. A change of insulator was 1.31 eV off (root mean square), where 0.5 was allowed and predicting no change gives 1.28. The values were 1.0 eV off, and the worst, one each of TiO₂ and ZnO, 2.5 eV. Three changes of channel on silica were 0.95 eV off, against 0.57. Six conduction edges by internal photoemission were from 0.4 eV too low to 1.4 eV too high. These figures are from before hydrogen was tethered to the anions in the melt. The channel's gap, which the barrier for electrons subtracts, is unchecked, as are the density, the permittivity and the bonds.", "properties": {}}, "caveats": ["The barriers rest on the dipoles of the film's faces, which the potential and the assumed amount of hydrogen set, and the standard errors leave that out. The potential feels no long-range field, and nothing keeps a film unpolarised. So a stack's barriers are for the film's middle, between faces whose own can differ by 2 eV. An insulator that is grown on a sheet may meet it quite differently, and its screening of the sheet's gap isn't included.", "A stack has a gap if r²SCAN gives it over 0.3 eV at its one k-point. The others are averaged in, and the mean is unsound if they are the majority.", "By our own rule, a cell is partly crystallised if its cations' strongest Bragg peak is over half a perfect crystal's. Glassy ones have 0.15 to 0.4 of it, and some lie between.", "The hybrid's gaps of these glasses can miss those of real films by about 2 eV either way. Silica's is 9.9 eV against a measured 8.9 (Afanas'ev and Stesmans, 2000).", "The quick quench leaves defects in some films, such as molecules of water, or silicon with under four anions."], "against_photoemission": "This very pair wasn't compared. In the check's ZrO₂ on monolayer WS₂, the barrier for holes is 0.57 eV below one group's measured value. Nitrogen moves the valence edge, and this design may miss by another amount.", "this_stack": {"electron_barrier_ev": 1.342, "hole_barrier_ev": 0.716, "r2scan_gap_at_one_k_point_ev": 1.876}, "mean_of_all_stacks": {"electron_barrier_ev": 1.649, "hole_barrier_ev": 0.398, "percent_with_a_gap": 100.0}, "partly_crystallised": false, "strongest_bragg_peak_of_the_cations": 0.3, "closest_pair_across_without_hydrogen": {"atoms": "S–O", "angstrom": 3.03}, "hydrogens_on_no_anion": 0, "quench_ps": 13.8, "structure_from_learned_potential": {"lattice_angstrom": [[10.97, 0.0, 0.0], [-5.485, 9.5, 0.0], [0.0, 0.0, 26.155]], "sites_fractional": [["W", 0.1606, 0.6636, 0.0566], ["S", 0.8273, 0.3301, 0.9967], ["S", 0.8275, 0.3321, 0.1162], ["W", 0.3282, 0.9985, 0.057], ["S", 0.9949, 0.6642, 0.9963], ["S", 0.9929, 0.6627, 0.1151], ["W", 0.1606, 0.1652, 0.0563], ["S", 0.8277, 0.8315, 0.9963], ["S", 0.8273, 0.8304, 0.1158], ["W", 0.3274, 0.4976, 0.0563], ["S", 0.9938, 0.1643, 0.9967], ["S", 0.9941, 0.1643, 0.1163], ["W", 0.4947, 0.8312, 0.0571], ["S", 0.1606, 0.4976, 0.9967], ["S", 0.1608, 0.4977, 0.1162], ["W", 0.4939, 0.331, 0.0562], ["S", 0.1613, 0.9978, 0.9969], ["S", 0.1601, 0.9981, 0.1154], ["W", 0.6605, 0.6642, 0.0559], ["S", 0.3273, 0.331, 0.9965], ["S", 0.3276, 0.3313, 0.116], ["W", 0.8274, 0.9977, 0.0565], ["S", 0.4936, 0.6651, 0.9965], ["S", 0.4943, 0.6637, 0.1161], ["W", 0.6608, 0.1641, 0.0568], ["S", 0.328, 0.8322, 0.9983], ["S", 0.3265, 0.8305, 0.1166], ["W", 0.8267, 0.4968, 0.0558], ["S", 0.4941, 0.1638, 0.9969], ["S", 0.4945, 0.1655, 0.1164], ["W", 0.9936, 0.8304, 0.0559], ["S", 0.6605, 0.4974, 0.9962], ["S", 0.6612, 0.4982, 0.1156], ["W", 0.9939, 0.3305, 0.0566], ["S", 0.6603, 0.9974, 0.9971], ["S", 0.6612, 0.9981, 0.1166], ["La", 0.1124, 0.2183, 0.6367], ["Zr", 0.1216, 0.8445, 0.3796], ["O", 0.9207, 0.9866, 0.6126], ["Zr", 0.8991, 0.788, 0.5927], ["O", 0.4259, 0.0695, 0.5963], ["O", 0.1273, 0.7706, 0.3025], ["O", 0.0623, 0.4917, 0.4645], ["O", 0.4745, 0.5918, 0.6929], ["O", 0.6878, 0.3138, 0.5427], ["O", 0.8074, 0.7979, 0.2754], ["O", 0.8014, 0.7897, 0.7368], ["Zr", 0.4811, 0.9137, 0.7072], ["O", 0.1922, 0.3394, 0.7159], ["N", 0.3067, 0.7244, 0.8807], ["Zr", 0.453, 0.6557, 0.38], ["O", 0.9036, 0.2668, 0.5933], ["O", 0.8, 0.5016, 0.2381], ["Zr", 0.2393, 0.2748, 0.4976], ["O", 0.1544, 0.0749, 0.5329], ["O", 0.639, 0.0667, 0.3991], ["Zr", 0.0807, 0.5999, 0.7229], ["Zr", 0.9253, 0.6924, 0.2667], ["N", 0.7951, 0.5574, 0.6019], ["Zr", 0.0509, 0.478, 0.3846], ["O", 0.4114, 0.0557, 0.716], ["O", 0.3804, 0.4778, 0.4583], ["Zr", 0.43, 0.1475, 0.3453], ["O", 0.1536, 0.0124, 0.7669], ["O", 0.1293, 0.4046, 0.3166], ["O", 0.4184, 0.2638, 0.513], ["O", 0.03, 0.9604, 0.3869], ["O", 0.5523, 0.1313, 0.2938], ["O", 0.2816, 0.2799, 0.8031], ["Zr", 0.667, 0.036, 0.3255], ["O", 0.8456, 0.0434, 0.3495], ["Zr", 0.4617, 0.2226, 0.6554], ["Zr", 0.6113, 0.4547, 0.5582], ["O", 0.0801, 0.5204, 0.6498], ["Zr", 0.7984, 0.8371, 0.3604], ["Zr", 0.482, 0.3999, 0.4175], ["O", 0.4935, 0.3437, 0.7314], ["O", 0.666, 0.2513, 0.6461], ["N", 0.5637, 0.6346, 0.5407], ["O", 0.2399, 0.1074, 0.6577], ["O", 0.0273, 0.8193, 0.2127], ["O", 0.8966, 0.7197, 0.3452], ["Zr", 0.8511, 0.1129, 0.4291], ["Zr", 0.3801, 0.4463, 0.7507], ["N", 0.1883, 0.9037, 0.4568], ["O", 0.8731, 0.4849, 0.7022], ["O", 0.4713, 0.5851, 0.8067], ["O", 0.6464, 0.9177, 0.8508], ["O", 0.495, 0.0411, 0.495], ["Zr", 0.6884, 0.7075, 0.4734], ["Zr", 0.0798, 0.1804, 0.773], ["Zr", 0.192, 0.7043, 0.6106], ["O", 0.8878, 0.7151, 0.8488], ["La", 0.4201, 0.1611, 0.7957], ["O", 0.1382, 0.5247, 0.7805], ["Zr", 0.5244, 0.6796, 0.6232], ["O", 0.0226, 0.5455, 0.5565], ["O", 0.9791, 0.0867, 0.7056], ["O", 0.1702, 0.8309, 0.557], ["O", 0.9257, 0.0075, 0.8124], ["Zr", 0.7887, 0.5326, 0.3901], ["N", 0.9006, 0.7696, 0.5076], ["Zr", 0.1817, 0.9248, 0.6984], ["O", 0.7957, 0.1893, 0.4912], ["Zr", 0.0719, 0.6884, 0.4935], ["O", 0.0052, 0.6506, 0.4152], ["O", 0.0167, 0.1623, 0.4828], ["O", 0.3754, 0.4416, 0.356], ["O", 0.2526, 0.2287, 0.4204], ["Zr", 0.7513, 0.0866, 0.8053], ["O", 0.9518, 0.252, 0.7973], ["N", 0.7275, 0.7387, 0.6385], ["Zr", 0.1854, 0.2647, 0.3539], ["O", 0.9119, 0.4923, 0.3294], ["O", 0.0441, 0.752, 0.748], ["O", 0.2809, 0.7372, 0.4908], ["Zr", 0.8637, 0.4245, 0.6257], ["N", 0.645, 0.6356, 0.3934], ["Zr", 0.3709, 0.614, 0.5116], ["O", 0.4144, 0.8159, 0.7717], ["Zr", 0.6581, 0.2646, 0.4674], ["O", 0.8149, 0.3641, 0.414], ["O", 0.4867, 0.2111, 0.418], ["N", 0.4889, 0.3964, 0.6208], ["N", 0.2036, 0.4047, 0.5416], ["La", 0.6539, 0.0914, 0.5804], ["Zr", 0.3166, 0.0347, 0.5317], ["Zr", 0.4663, 0.7519, 0.8329], ["O", 0.0422, 0.7989, 0.6437], ["O", 0.6185, 0.3782, 0.3427], ["Zr", 0.0168, 0.9603, 0.4708], ["N", 0.5044, 0.7632, 0.448], ["O", 0.0292, 0.2825, 0.3961], ["O", 0.8075, 0.2077, 0.2853], ["O", 0.6203, 0.1616, 0.8098], ["Zr", 0.0022, 0.3546, 0.5247], ["N", 0.5919, 0.8924, 0.6441], ["O", 0.2575, 0.6412, 0.3815], ["O", 0.2658, 0.1542, 0.3185], ["Zr", 0.7463, 0.3472, 0.2881], ["Zr", 0.9465, 0.8461, 0.7912], ["La", 0.7064, 0.5639, 0.695], ["O", 0.6921, 0.9979, 0.7363], ["O", 0.3453, 0.9435, 0.3692], ["O", 0.5879, 0.8206, 0.3329], ["Zr", 0.7891, 0.9242, 0.6801], ["N", 0.6694, 0.4757, 0.4619], ["N", 0.8108, 0.9096, 0.4405], ["Zr", 0.4098, 0.8892, 0.4404], ["N", 0.2618, 0.7851, 0.6827], ["O", 0.3548, 0.6872, 0.5844], ["H", 0.1898, 0.474, 0.2921], ["H", 0.2105, 0.812, 0.2818], ["H", 0.7932, 0.8407, 0.2456], ["H", 0.0701, 0.8853, 0.1848], ["H", 0.311, 0.7507, 0.9179], ["H", 0.8462, 0.6929, 0.8821], ["H", 0.0681, 0.4283, 0.7919], ["H", 0.2049, 0.6581, 0.871]]}, "structure_after_r2scan": {"lattice_angstrom": [[10.97, 0.0, 0.0], [-5.485, 9.5, 0.0], [0.0, 0.0, 26.155]], "sites_fractional": [["W", 0.1544, 0.6752, 0.043], ["S", 0.8212, 0.3416, 0.9829], ["S", 0.8212, 0.3427, 0.1031], ["W", 0.3215, 0.0101, 0.0437], ["S", 0.9885, 0.6757, 0.9827], ["S", 0.9873, 0.674, 0.1026], ["W", 0.1544, 0.176, 0.043], ["S", 0.8217, 0.8425, 0.9829], ["S", 0.8215, 0.8421, 0.103], ["W", 0.3212, 0.5094, 0.0427], ["S", 0.9878, 0.1758, 0.983], ["S", 0.9878, 0.1756, 0.1031], ["W", 0.4887, 0.8428, 0.0432], ["S", 0.1538, 0.5082, 0.983], ["S", 0.1549, 0.5092, 0.1031], ["W", 0.4881, 0.343, 0.0429], ["S", 0.1549, 0.0091, 0.9832], ["S", 0.1539, 0.0091, 0.1032], ["W", 0.6548, 0.6759, 0.043], ["S", 0.321, 0.3424, 0.9828], ["S", 0.3214, 0.343, 0.1029], ["W", 0.8213, 0.009, 0.043], ["S", 0.4885, 0.6764, 0.9828], ["S", 0.488, 0.6756, 0.1029], ["W", 0.6546, 0.1757, 0.0432], ["S", 0.3222, 0.8448, 0.9842], ["S", 0.3212, 0.8422, 0.1033], ["W", 0.8214, 0.5088, 0.0427], ["S", 0.4877, 0.1757, 0.9832], ["S", 0.4886, 0.177, 0.1033], ["W", 0.988, 0.8417, 0.043], ["S", 0.6548, 0.5094, 0.9827], ["S", 0.6552, 0.5094, 0.1028], ["W", 0.9879, 0.3423, 0.0433], ["S", 0.655, 0.0096, 0.9831], ["S", 0.655, 0.0092, 0.1033], ["La", 0.1096, 0.2125, 0.6389], ["Zr", 0.1251, 0.8434, 0.383], ["O", 0.9203, 0.9795, 0.6166], ["Zr", 0.9033, 0.7846, 0.5976], ["O", 0.4274, 0.0668, 0.5997], ["O", 0.1316, 0.7784, 0.3044], ["O", 0.0708, 0.4917, 0.4684], ["O", 0.4694, 0.5894, 0.6953], ["O", 0.6898, 0.3125, 0.5472], ["O", 0.8221, 0.8066, 0.2781], ["O", 0.8036, 0.7841, 0.7421], ["Zr", 0.4842, 0.9124, 0.7136], ["O", 0.1893, 0.3292, 0.717], ["N", 0.2947, 0.6743, 0.8836], ["Zr", 0.456, 0.6507, 0.3839], ["O", 0.9053, 0.2642, 0.5981], ["O", 0.8023, 0.4985, 0.242], ["Zr", 0.2383, 0.2722, 0.5023], ["O", 0.1569, 0.073, 0.5374], ["O", 0.6401, 0.0613, 0.4031], ["Zr", 0.0851, 0.5975, 0.7276], ["Zr", 0.9275, 0.6891, 0.2695], ["N", 0.7954, 0.5544, 0.6072], ["Zr", 0.0544, 0.4761, 0.3887], ["O", 0.4124, 0.0542, 0.7208], ["O", 0.3788, 0.4745, 0.4632], ["Zr", 0.4343, 0.1465, 0.3488], ["O", 0.156, 0.0132, 0.7723], ["O", 0.1353, 0.4049, 0.3209], ["O", 0.4209, 0.2626, 0.5142], ["O", 0.0288, 0.9547, 0.3907], ["O", 0.5569, 0.128, 0.298], ["O", 0.2799, 0.2841, 0.8068], ["Zr", 0.6688, 0.0309, 0.3293], ["O", 0.847, 0.0399, 0.3543], ["Zr", 0.4603, 0.2179, 0.6589], ["Zr", 0.6121, 0.4523, 0.5625], ["O", 0.0825, 0.5212, 0.6541], ["Zr", 0.8015, 0.8349, 0.3644], ["Zr", 0.4812, 0.3944, 0.4242], ["O", 0.4888, 0.3444, 0.7334], ["O", 0.6669, 0.2491, 0.6511], ["N", 0.5644, 0.6334, 0.5445], ["O", 0.2406, 0.1022, 0.6618], ["O", 0.0214, 0.7969, 0.2087], ["O", 0.897, 0.7152, 0.3478], ["Zr", 0.8521, 0.1102, 0.4336], ["Zr", 0.3744, 0.4475, 0.753], ["N", 0.1902, 0.9048, 0.4603], ["O", 0.8767, 0.4849, 0.7072], ["O", 0.4842, 0.5854, 0.8086], ["O", 0.6455, 0.9142, 0.8577], ["O", 0.4981, 0.0388, 0.4987], ["Zr", 0.6909, 0.7055, 0.4781], ["Zr", 0.0791, 0.1765, 0.7765], ["Zr", 0.1938, 0.7054, 0.6157], ["O", 0.8929, 0.7161, 0.8561], ["La", 0.4219, 0.1708, 0.7989], ["O", 0.1541, 0.5148, 0.7805], ["Zr", 0.526, 0.6806, 0.6269], ["O", 0.0213, 0.5434, 0.56], ["O", 0.9777, 0.0785, 0.7097], ["O", 0.1714, 0.8289, 0.5605], ["O", 0.9263, 0.0035, 0.817], ["Zr", 0.7909, 0.5297, 0.3932], ["N", 0.9037, 0.767, 0.5118], ["Zr", 0.1843, 0.923, 0.7042], ["O", 0.7975, 0.1875, 0.4958], ["Zr", 0.0755, 0.6872, 0.4972], ["O", 0.0094, 0.649, 0.4183], ["O", 0.0185, 0.1607, 0.4869], ["O", 0.38, 0.4362, 0.3612], ["O", 0.2513, 0.2255, 0.4252], ["Zr", 0.7517, 0.0834, 0.8113], ["O", 0.9523, 0.2489, 0.8014], ["N", 0.7272, 0.7338, 0.6431], ["Zr", 0.187, 0.2612, 0.3583], ["O", 0.9157, 0.49, 0.3332], ["O", 0.0507, 0.7506, 0.7543], ["O", 0.285, 0.7397, 0.494], ["Zr", 0.8647, 0.4225, 0.6309], ["N", 0.6491, 0.6322, 0.3982], ["Zr", 0.3696, 0.6125, 0.5156], ["O", 0.4158, 0.8091, 0.7773], ["Zr", 0.6603, 0.2637, 0.4719], ["O", 0.8192, 0.3636, 0.4189], ["O", 0.489, 0.2084, 0.4215], ["N", 0.4867, 0.3902, 0.6233], ["N", 0.2026, 0.4009, 0.5474], ["La", 0.6549, 0.0874, 0.5848], ["Zr", 0.3181, 0.0312, 0.5348], ["Zr", 0.4716, 0.7435, 0.8375], ["O", 0.0469, 0.7944, 0.6483], ["O", 0.6247, 0.3752, 0.3466], ["Zr", 0.0199, 0.9578, 0.4749], ["N", 0.5074, 0.7602, 0.4516], ["O", 0.0294, 0.2788, 0.3994], ["O", 0.8118, 0.2036, 0.2898], ["O", 0.6174, 0.1542, 0.8142], ["Zr", 0.0021, 0.3537, 0.5292], ["N", 0.594, 0.8921, 0.6492], ["O", 0.2622, 0.6397, 0.3844], ["O", 0.2667, 0.1487, 0.3236], ["Zr", 0.7511, 0.3428, 0.2918], ["Zr", 0.949, 0.8433, 0.7965], ["La", 0.705, 0.5593, 0.6997], ["O", 0.6933, 0.9901, 0.7428], ["O", 0.3484, 0.9418, 0.3731], ["O", 0.5909, 0.8152, 0.337], ["Zr", 0.789, 0.918, 0.6855], ["N", 0.6716, 0.4731, 0.4661], ["N", 0.8132, 0.9076, 0.4449], ["Zr", 0.4169, 0.8891, 0.4433], ["N", 0.2654, 0.7837, 0.6879], ["O", 0.3565, 0.6887, 0.5875], ["H", 0.1997, 0.4773, 0.2981], ["H", 0.2181, 0.8108, 0.2859], ["H", 0.8065, 0.8494, 0.2487], ["H", 0.0845, 0.8899, 0.1961], ["H", 0.265, 0.7332, 0.9041], ["H", 0.8393, 0.7093, 0.8861], ["H", 0.0776, 0.421, 0.7924], ["H", 0.2058, 0.591, 0.8692]]}, "definitions": "The barrier for holes is the channel's valence edge less the insulator's, and that for electrons is the insulator's conduction edge less the channel's. By our own rule, the glass's valence edge passes over one filled level for every 20 anions, which in oxides usually puts it 0.2 to 0.7 eV under the highest, and with nitrogen can put it further. Its conduction edge passes over up to as many empty levels that are spread over fewer than ten atoms.", "run_times": ["r²SCAN and HSE06 on the channel in our DFT code, 2 runs (3 to 12 atoms): 22 to 28 s each on 16 vCPUs (AMD EPYC, Intel Xeon).", "melt, quench and vibrations of the glass with PET-MAD, 6 runs (108 atoms): 1,938 to 2,370 s each on 4 vCPUs (AMD EPYC).", "r²SCAN relaxation of the glass in our DFT code, 6 runs (108 atoms): 148 to 864 s each on 16 vCPUs (AMD EPYC, Intel Xeon).", "levels of the glass in our DFT code, once with HSE06 and twice with dielectric-dependent PBE0, 6 runs (108 atoms): 274 to 532 s each on 16 vCPUs (AMD EPYC, Intel Xeon).", "melt and quench of the film with PET-MAD, 16 runs (123 atoms): 1,666 to 1,966 s each on 4 vCPUs (AMD EPYC).", "relaxation of the sheet on the film with PET-MAD and D3, 16 runs (159 atoms): 408 to 501 s each on 4 vCPUs (AMD EPYC).", "r²SCAN+rVV10 relaxation of the stack in our DFT code, 16 runs (159 atoms): 70 to 209 s each on 16 vCPUs (AMD EPYC, Intel Xeon)."]}